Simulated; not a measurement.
{"formula": "BaLa2In2Se7", "space_group": "Pbam", "property": "relaxed structure and ground state", "method": {"name": "BLYP", "program": "dft", "in_general": "The crystal is relaxed with density functional theory in a plane-wave PAW code, using BLYP, a GGA functional, with spin. DFT starts from a learned potential's guess (PET-MAD or PET-OMat) where that lies near the starting structure, and from the starting structure too where the guess goes far. A few collinear magnetic orders are tried wherever a moment survives, and the relaxation keeps the starting symmetry unless such an order lowers it. All this is at 0 K, for perfectly ordered crystals, without zero-point energy, spin–orbit coupling, a Hubbard U or long-range dispersion forces."}, "structure": {"cell": {"a": 12.613, "b": 13.48, "c": 4.302}, "sites": [["Ba", "2a", 0, 0, 0], ["La", "4g", 0.1145, 0.3582, 0], ["In", "4h", 0.2158, 0.6219, 0.5], ["Se", "2d", 0, 0.5, 0.5], ["Se", "4g", 0.1413, 0.7147, 0], ["Se", "4h", 0.0815, 0.1967, 0.5], ["Se", "4h", 0.214, 0.9374, 0.5]], "relaxed_in": "BLYP", "starting_structure": "a calculated one from the Open Quantum Materials Database", "before_relaxation": {"space_group": "Pbam", "cell": {"a": 12.231, "b": 13.044, "c": 4.237}, "sites": [["Ba", "2a", 0, 0, 0], ["La", "4g", 0.117, 0.3579, 0], ["In", "4h", 0.215, 0.6214, 0.5], ["Se", "2d", 0, 0.5, 0.5], ["Se", "4g", 0.1415, 0.7184, 0], ["Se", "4h", 0.0779, 0.1959, 0.5], ["Se", "4h", 0.2113, 0.9338, 0.5]]}}, "values": {"volume_Å3_per_atom": 30.48, "density_g_per_cm3": 5.44, "formation_energy_eV_per_atom": -1.462, "band_gap_eV": 0.79, "least_direct_gap_eV": 0.79, "magnetic_order": "none"}, "notes_on_the_results": {"notes": ["Relaxed BaLa₂In₂Se₇: space group Pbam, 24 atoms in the primitive cell, 30.48 Å³ per atom, 5.44 g/cm³", "Neighbours: Ba has 10 Se (4 at 3.55, 4 at 3.57 and 2 at 4.24 Å). La has 8 Se at 3.09 to 3.64 Å. In has 5 Se (4 at 2.64 to 2.75 and 1 at 3.18 Å). Se1 has 2 In at 3.18 Å and 4 La at 3.22 Å. Se2 has 2 In at 2.66 Å (108° apart), 2 La at 3.37 and 3.64 Å and 1 Ba at 4.24 Å. Se3 and Se4 have 1 In at 2.64 to 2.75 Å, 2 La at 3.09 to 3.23 Å and 2 Ba at 3.55 to 3.57 Å.", "Formation energy: −1.462 eV per atom, from bcc Ba (space group Im-3m), double hcp La (space group P6_3/mmc), tetragonal In (space group I4/mmm) and trigonal Se (space group P3_121).", "Magnetism: no moments survive from a start with parallel spins.", "Band gap (BLYP): 0.79 eV, direct, at Γ."]}, "run_times": {"this_calculation": ["The learned potential PET-MAD, first guess at the structure, which DFT may not use (24 atoms): 11 s on 4 vCPUs (AMD EPYC).", "BLYP single point, 2 runs (24 atoms): 68 s (48 k-points) and 69 s (20 k-points, spin-polarised) on 4 vCPUs (Intel Xeon).", "BLYP relaxation (24 atoms, 32 k-points, 8 steps): 27 s on 16 vCPUs (AMD EPYC).", "BLYP single point with band energies (24 atoms, 32 k-points, bands at 70 k-points): 77 s on 16 vCPUs (Intel Xeon).", "BLYP single point with band energies (24 atoms, 32 k-points, bands at 4 k-points): 46 s on 4 vCPUs (Intel Xeon).", "Together these used 41 vCPU-minutes."]}}